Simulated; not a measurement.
{"formula": "Tm2Te5", "space_group": "Cmcm", "property": "one free layer's structure and bands, and the energy to peel it off the crystal", "method": {"name": "r²SCAN+rVV10", "program": "our DFT code", "known_error": "In our tests its exfoliation energies lay within the wide scatter of measurements for three crystals and 35% under the one measurement for a fourth, and of gapless layers only graphene has been compared, whose work function it put 0.3 eV too low."}, "notes": ["The layer's values leave out spin–orbit coupling.", "The shortest contact between the crystal's layers is Te–Te.", "The layer was relaxed with about 14 Å of vacuum between its images, keeping its symmetry, and wasn't tested for distortions or unstable vibrations. Its cell is converged to about 0.3% by its stress, with any steps made between relaxations in fixed cells.", "The space group and the ground state are the bulk crystal's, as are the sizes of the errors in the later notes, though their warnings about the method hold for the layer too.", "The remaining notes are on the crystal's structure and ground state.", "Tm is calculated as trivalent, with its 4f electrons held in the core, so their moment and levels are left out. Its PAW file is pslibrary's, regenerated with an added f projector that was set by agreement with VASP.", "The ground state's values with spin–orbit coupling are our DFT code's without it, plus the changes that VASP finds in r²SCAN, since our DFT code can't add it with our PAW files that hold 4f electrons in the core."], "values": {"exfoliation_energy_meV_per_Å2": 23.7, "exfoliation_energy_meV_per_atom": 32, "layer_band_gap_eV": 0.0, "layer_states_at_fermi_level_per_eV_per_atom": 0.15, "layer_work_function_eV": 4.85, "layer_magnetic_order_without_4f_moments": "none", "layer_thickness_between_outermost_nuclei_Å": 17.75, "layer_strain_when_freed_percent": {"least": -0.3, "greatest": 0.3}, "layer_spacing_in_the_crystal_Å": 21.47, "shortest_contact_between_layers_Å": 4.3}, "structure": {"free_layer": {"layer_group_in_its_standard_setting": "p4/nmm", "cell": {"a": 4.327, "b": 4.327, "gamma": 90.0}, "columns": ["element", "x", "y", "height_Å"], "atoms": [["Tm", 0.0, 0.0, -6.464], ["Tm", 0.5, 0.5, -2.455], ["Tm", 0.0, 0.0, 2.455], ["Tm", 0.5, 0.5, 6.464], ["Te", 0.0, 0.5, -8.877], ["Te", 0.5, 0.0, -8.877], ["Te", 0.5, 0.5, -5.528], ["Te", 0.0, 0.0, -3.294], ["Te", 0.0, 0.5, 0.0], ["Te", 0.5, 0.0, 0.0], ["Te", 0.5, 0.5, 3.294], ["Te", 0.0, 0.0, 5.528], ["Te", 0.0, 0.5, 8.877], ["Te", 0.5, 0.0, 8.877]], "relaxed_in": "r²SCAN+rVV10"}, "bulk_crystal": {"cell": {"a": 4.338, "b": 42.94, "c": 4.315}, "sites": [["Tm", "4c", 0, 0.0994, 0.25], ["Tm", "4c", 0, 0.3072, 0.25], ["Te", "4c", 0, 0.1733, 0.25], ["Te", "4c", 0, 0.3787, 0.25], ["Te", "4c", 0, 0.5434, 0.25], ["Te", "4c", 0, 0.7502, 0.25], ["Te", "4c", 0, 0.9567, 0.25]], "relaxed_in": "r²SCAN+rVV10", "starting_structure": "a calculated one from the Materials Project"}}, "ground_state": {"method": "r²SCAN+rVV10", "program": "our DFT code", "energy_above_hull_meV_per_atom": 28, "magnetic_order_without_4f_moments": "none"}, "run_times": {"this_property": ["Our DFT code, r²SCAN+rVV10 single point, 7 runs (14 atoms): from 15 s (169 k-points, cell with vacuum) to 1.8 min (676 k-points) on 16 vCPUs (AMD EPYC), summing to 4.8 min.", "Our DFT code, r²SCAN+rVV10 relaxation in a fixed cell (14 atoms, 169 k-points, cell with vacuum, 4 steps): 17 s on 16 vCPUs (AMD EPYC).", "Our DFT code, r²SCAN+rVV10 single point with band energies (14 atoms, 169 k-points, bands at 75 k-points, cell with vacuum): 25 s on 16 vCPUs (AMD EPYC).", "Together these used 88 vCPU-minutes."]}}